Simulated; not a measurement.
{"material": "Sn(100) on B-ended VB₂(0001) (aluminium diboride structure)", "family": "metal films on borides", "design": {"metal": "Sn(100)", "substrate": "VB2(0001):B"}, "interface": "Sn(100) on B-ended VB₂(0001) (aluminium diboride structure)", "metal_structure": "β-tin", "model": "A clean film on a clean face, at 0 K. It is strained to a common cell with at least six of its atoms to a layer, and never to a smaller one or a multiple of that, even where the two lattices match, so it usually meets the face at many different sites. The work of adhesion is the work to part them, or twice the metal's surface energy if that is less. The contact angle follows from it by the Young–Dupré equation.", "method": "r²SCAN+rVV10 with PAW at 450 eV, in the DFT code. The learned potential PET-MAD searched for the face's reconstruction and the film's placing, and DFT relaxed the lowest that it found, with the ceramic's lower half held and the film's outer layers rigid. There is no dipole correction. Each material's crystal and surface energy, and an insulator's band edges, were calculated once beforehand, and aren't among this design's timed runs.", "check_against_measurements": {"summary": "The work of adhesion was compared with published wetting, mostly read at second hand (Samsonov 1973, Passerone 2006 and 2007, and others). Nearly all is of liquid drops, whose works were divided by 0.78, the median ratio of the liquids' measured tensions to the calculated surface energies. On 18 pairs, changes were 1.21 J/m² off, against 1.36 for predicting none. All 18 were calculated to wet fully, though 13 were measured at over 90°, perhaps on oxidised faces. Each value is then twice the metal's surface energy, whatever the substrate. With one disputed pair, Cu on TiB₂, the method is no better than predicting no change. The height is unchecked. Those pairs are all on TiB₂, ZrB₂ and HfB₂, so the other borides are unchecked, as are films of Sb, Bi and compounds.", "properties": {"work of adhesion": {"bar": "missed, with an error in a change of 1.21 J/m² where at most 0.45 was allowed, and 55% of signs right where 80% were needed", "least_change_taken_as_resolved": "1.3 J/m²"}}}, "work_of_adhesion_J_per_m2": 1.19, "work_to_part_J_per_m2": 1.71, "work_to_part_before_sides_relax_J_per_m2": 1.97, "work_to_part_by_PET_MAD_J_per_m2": 1.14, "contact_angle_degrees": 0, "metal_surface_energy_J_per_m2": 0.59, "ceramic_surface_energy_mean_of_both_faces_J_per_m2": 3.79, "first_layer_above_highest_ceramic_atom_angstrom": 2.41, "first_layer_to_nearest_ceramic_atom": {"Sn–B": {"least_angstrom": 2.44, "mean_angstrom": 2.48}, "Sn–V": {"least_angstrom": 4.14, "mean_angstrom": 4.17}}, "in_the_top_angstrom_of_a_cell_of_the_bare_face": "2 B", "area_angstrom2": 92.5, "film_principal_strains": [0.017, -0.0173], "angle_as_laid_between_film_shortest_in_plane_bond_and_face_shortest_repeat_degrees": 14.6, "k_mesh": [4, 2, 1], "structure_relaxed_by_PET_MAD": {"cell_angstrom": [[-5.967, 0.0, 0.0], [0.0, -15.502, 0.0], [0.0, 0.0, 29.738]], "elements": ["B", "B", "B", "B", "B", "B", "B", "B", "B", "B", "B", "B", "B", "B", "B", "B", "B", "B", "B", "B", "B", "B", "B", "B", "V", "V", "V", "V", "V", "V", "V", "V", "V", "V", "V", "V", "B", "B", "B", "B", "B", "B", "B", "B", "B", "B", "B", "B", "B", "B", "B", "B", "B", "B", "B", "B", "B", "B", "B", "B", "V", "V", "V", "V", "V", "V", "V", "V", "V", "V", "V", "V", "B", "B", "B", "B", "B", "B", "B", "B", "B", "B", "B", "B", "B", "B", "B", "B", "B", "B", "B", "B", "B", "B", "B", "B", "V", "V", "V", "V", "V", "V", "V", "V", "V", "V", "V", "V", "Sn", "Sn", "Sn", "Sn", "Sn", "Sn", "Sn", "Sn", "Sn", "Sn", "Sn", "Sn", "Sn", "Sn", "Sn", "Sn", "Sn", "Sn", "Sn", "Sn", "Sn", "Sn", "Sn", "Sn", "Sn", "Sn", "Sn", "Sn", "Sn", "Sn", "Sn", "Sn", "Sn", "Sn", "Sn", "Sn", "Sn", "Sn", "Sn", "Sn"], "positions_angstrom": [[-4.48, -4.315, 12.906], [-2.974, -1.721, 12.897], [-4.467, -9.473, 12.907], [-2.987, -6.891, 12.897], [-1.491, -4.311, 12.896], [-5.954, -1.723, 12.9], [-4.483, -14.636, 12.895], [-2.974, -12.06, 12.907], [-1.491, -9.469, 12.894], [-5.969, -6.891, 12.886], [-1.498, -14.64, 12.881], [-5.968, -12.053, 12.902], [-2.971, -3.443, 12.9], [-1.495, -0.85, 12.904], [-2.983, -8.615, 12.904], [-1.5, -6.031, 12.894], [-5.958, -3.444, 12.896], [-4.473, -0.854, 12.895], [-2.985, -13.777, 12.886], [-1.483, -11.195, 12.908], [-5.957, -8.607, 12.908], [-4.482, -6.027, 12.881], [-5.97, -13.777, 12.897], [-4.474, -11.199, 12.894], [-4.482, -2.582, 11.364], [-2.977, -0.005, 11.349], [-4.478, -7.742, 11.347], [-2.979, -5.161, 11.36], [-1.499, -2.583, 11.365], [0.004, -0.004, 11.36], [-4.478, -12.918, 11.364], [-2.979, -10.338, 11.358], [-1.495, -7.75, 11.364], [0.007, -5.16, 11.35], [-1.495, -12.926, 11.346], [0.004, -10.33, 11.358], [-4.475, -4.306, 9.866], [-2.984, -1.723, 9.867], [-4.475, -9.472, 9.866], [-2.983, -6.89, 9.864], [-1.492, -4.306, 9.867], [-0.0, -1.722, 9.866], [-4.476, -14.64, 9.865], [-2.984, -12.055, 9.865], [-1.492, -9.473, 9.864], [-0.001, -6.889, 9.864], [-1.491, -14.64, 9.863], [0.0, -12.055, 9.865], [-2.983, -3.443, 9.867], [-1.491, -0.86, 9.866], [-2.983, -8.614, 9.865], [-1.492, -6.029, 9.865], [-0.0, -3.443, 9.867], [-4.475, -0.86, 9.866], [-2.984, -13.779, 9.863], [-1.491, -11.197, 9.865], [-0.0, -8.613, 9.866], [-4.474, -6.028, 9.863], [0.001, -13.779, 9.864], [-4.475, -11.196, 9.864], [-4.475, -2.584, 8.37], [-2.983, 0.0, 8.37], [-4.475, -7.751, 8.37], [-2.983, -5.167, 8.37], [-1.492, -2.584, 8.37], [0.0, 0.0, 8.37], [-4.475, -12.919, 8.37], [-2.983, -10.335, 8.37], [-1.492, -7.751, 8.37], [0.0, -5.167, 8.37], [-1.492, -12.919, 8.37], [0.0, -10.335, 8.37], [-4.477, -4.306, 6.822], [-2.985, -1.722, 6.822], [-4.477, -9.473, 6.822], [-2.985, -6.889, 6.822], [-1.493, -4.306, 6.822], [-0.002, -1.722, 6.822], [-4.477, -14.64, 6.822], [-2.985, -12.057, 6.822], [-1.493, -9.473, 6.822], [-0.002, -6.889, 6.822], [-1.493, -14.64, 6.822], [-0.002, -12.057, 6.822], [-2.985, -3.444, 6.821], [-1.493, -0.861, 6.821], [-2.985, -8.612, 6.821], [-1.493, -6.028, 6.821], [-0.001, -3.444, 6.821], [-4.476, -0.861, 6.821], [-2.985, -13.779, 6.821], [-1.493, -11.196, 6.821], [-0.001, -8.612, 6.821], [-4.476, -6.028, 6.821], [-0.001, -13.779, 6.821], [-4.476, -11.196, 6.821], [-4.477, -2.583, 5.5], [-2.985, -15.502, 5.5], [-4.477, -7.75, 5.5], [-2.985, -5.167, 5.5], [-1.494, -2.583, 5.5], [-0.002, -15.502, 5.5], [-4.477, -12.918, 5.5], [-2.985, -10.334, 5.5], [-1.494, -7.75, 5.5], [-0.002, -5.167, 5.5], [-1.494, -12.918, 5.5], [-0.002, -10.334, 5.5], [-7.634, -10.064, 15.234], [-8.671, -13.255, 15.236], [-8.134, -16.392, 15.283], [-8.134, -19.45, 15.255], [-8.678, -22.476, 15.276], [-4.65, -10.599, 15.232], [-5.689, -13.684, 15.276], [-5.155, -16.714, 15.251], [-5.146, -19.776, 15.288], [-5.692, -22.918, 15.236], [-5.149, -8.521, 18.405], [-5.147, -11.623, 18.406], [-5.126, -14.726, 18.416], [-5.166, -17.827, 18.407], [-5.121, -20.929, 18.397], [-8.129, -9.059, 18.409], [-8.132, -12.161, 18.407], [-8.106, -15.257, 18.401], [-8.148, -18.357, 18.411], [-8.106, -21.457, 18.418], [-8.126, -9.959, 21.304], [-8.126, -13.059, 21.304], [-8.126, -16.16, 21.304], [-8.126, -19.26, 21.304], [-8.126, -22.361, 21.304], [-5.143, -10.734, 21.304], [-5.143, -13.834, 21.304], [-5.143, -16.935, 21.304], [-5.143, -20.035, 21.304], [-5.143, -23.136, 21.304], [-5.143, -8.409, 24.238], [-5.143, -11.509, 24.238], [-5.143, -14.61, 24.238], [-5.143, -17.71, 24.238], [-5.143, -20.81, 24.238], [-8.126, -9.184, 24.238], [-8.126, -12.284, 24.238], [-8.126, -15.385, 24.238], [-8.126, -18.485, 24.238], [-8.126, -21.586, 24.238]]}, "structure_relaxed_by_DFT": {"cell_angstrom": [[-5.967, 0.0, 0.0], [0.0, -15.502, 0.0], [0.0, 0.0, 29.738]], "elements": ["B", "B", "B", "B", "B", "B", "B", "B", "B", "B", "B", "B", "B", "B", "B", "B", "B", "B", "B", "B", "B", "B", "B", "B", "V", "V", "V", "V", "V", "V", "V", "V", "V", "V", "V", "V", "B", "B", "B", "B", "B", "B", "B", "B", "B", "B", "B", "B", "B", "B", "B", "B", "B", "B", "B", "B", "B", "B", "B", "B", "V", "V", "V", "V", "V", "V", "V", "V", "V", "V", "V", "V", "B", "B", "B", "B", "B", "B", "B", "B", "B", "B", "B", "B", "B", "B", "B", "B", "B", "B", "B", "B", "B", "B", "B", "B", "V", "V", "V", "V", "V", "V", "V", "V", "V", "V", "V", "V", "Sn", "Sn", "Sn", "Sn", "Sn", "Sn", "Sn", "Sn", "Sn", "Sn", "Sn", "Sn", "Sn", "Sn", "Sn", "Sn", "Sn", "Sn", "Sn", "Sn", "Sn", "Sn", "Sn", "Sn", "Sn", "Sn", "Sn", "Sn", "Sn", "Sn", "Sn", "Sn", "Sn", "Sn", "Sn", "Sn", "Sn", "Sn", "Sn", "Sn"], "positions_angstrom": [[-4.483, -4.314, 12.902], [-2.98, -1.722, 12.877], [-4.47, -9.473, 12.89], [-2.981, -6.892, 12.9], [-1.494, -4.309, 12.892], [-5.961, -1.728, 12.899], [-4.474, -14.641, 12.875], [-2.972, -12.062, 12.895], [-1.49, -9.473, 12.89], [-5.959, -6.891, 12.89], [-1.491, -14.644, 12.859], [-5.968, -12.054, 12.87], [-2.977, -3.439, 12.899], [-1.499, -0.853, 12.901], [-2.984, -8.616, 12.87], [-1.491, -6.028, 12.875], [-5.963, -3.445, 12.876], [-4.477, -0.858, 12.891], [-2.975, -13.778, 12.89], [-1.486, -11.197, 12.89], [-5.955, -8.607, 12.896], [-4.474, -6.026, 12.858], [-5.964, -13.778, 12.9], [-4.473, -11.197, 12.89], [-4.481, -2.584, 11.374], [-2.981, -0.005, 11.367], [-4.469, -7.745, 11.359], [-2.98, -5.162, 11.376], [-1.498, -2.583, 11.374], [0.004, -0.006, 11.377], [-4.476, -12.919, 11.379], [-2.98, -10.335, 11.37], [-1.492, -7.75, 11.379], [0.002, -5.162, 11.368], [-1.485, -12.925, 11.359], [0.004, -10.335, 11.371], [-4.475, -4.306, 9.867], [-2.984, -1.724, 9.866], [-4.473, -9.473, 9.864], [-2.981, -6.89, 9.866], [-1.492, -4.307, 9.866], [0.0, -1.723, 9.867], [-4.475, -14.642, 9.864], [-2.982, -12.057, 9.865], [-1.49, -9.473, 9.865], [0.001, -6.89, 9.866], [-1.49, -14.642, 9.863], [0.002, -12.057, 9.861], [-2.983, -3.444, 9.867], [-1.492, -0.861, 9.867], [-2.981, -8.613, 9.862], [-1.491, -6.028, 9.864], [-0.0, -3.444, 9.866], [-4.476, -0.861, 9.866], [-2.982, -13.779, 9.866], [-1.49, -11.196, 9.864], [0.002, -8.612, 9.865], [-4.474, -6.028, 9.863], [0.002, -13.78, 9.866], [-4.473, -11.196, 9.865], [-4.475, -2.584, 8.37], [-2.983, 0.0, 8.37], [-4.475, -7.751, 8.37], [-2.983, -5.167, 8.37], [-1.492, -2.584, 8.37], [0.0, 0.0, 8.37], [-4.475, -12.919, 8.37], [-2.983, -10.335, 8.37], [-1.492, -7.751, 8.37], [0.0, -5.167, 8.37], [-1.492, -12.919, 8.37], [0.0, -10.335, 8.37], [-4.477, -4.306, 6.822], [-2.985, -1.722, 6.822], [-4.477, -9.473, 6.822], [-2.985, -6.889, 6.822], [-1.493, -4.306, 6.822], [-0.002, -1.722, 6.822], [-4.477, -14.64, 6.822], [-2.985, -12.057, 6.822], [-1.493, -9.473, 6.822], [-0.002, -6.889, 6.822], [-1.493, -14.64, 6.822], [-0.002, -12.057, 6.822], [-2.985, -3.444, 6.821], [-1.493, -0.861, 6.821], [-2.985, -8.612, 6.821], [-1.493, -6.028, 6.821], [-0.001, -3.444, 6.821], [-4.476, -0.861, 6.821], [-2.985, -13.779, 6.821], [-1.493, -11.196, 6.821], [-0.001, -8.612, 6.821], [-4.476, -6.028, 6.821], [-0.001, -13.779, 6.821], [-4.476, -11.196, 6.821], [-4.477, -2.583, 5.5], [-2.985, -15.502, 5.5], [-4.477, -7.75, 5.5], [-2.985, -5.167, 5.5], [-1.494, -2.583, 5.5], [-0.002, -15.502, 5.5], [-4.477, -12.918, 5.5], [-2.985, -10.334, 5.5], [-1.494, -7.75, 5.5], [-0.002, -5.167, 5.5], [-1.494, -12.918, 5.5], [-0.002, -10.334, 5.5], [-7.646, -10.021, 15.285], [-8.666, -13.306, 15.3], [-8.055, -16.401, 15.338], [-8.051, -19.459, 15.315], [-8.673, -22.494, 15.323], [-4.662, -10.653, 15.287], [-5.689, -13.682, 15.324], [-5.075, -16.717, 15.314], [-5.064, -19.776, 15.341], [-5.683, -22.873, 15.3], [-5.179, -8.642, 18.325], [-5.174, -11.727, 18.331], [-5.137, -14.816, 18.333], [-5.174, -17.922, 18.353], [-5.13, -21.046, 18.336], [-8.154, -8.955, 18.335], [-8.166, -12.04, 18.326], [-8.114, -15.14, 18.338], [-8.157, -18.262, 18.354], [-8.121, -21.368, 18.333], [-8.135, -9.958, 21.246], [-8.135, -13.058, 21.246], [-8.135, -16.158, 21.246], [-8.135, -19.259, 21.246], [-8.135, -22.359, 21.246], [-5.152, -10.733, 21.246], [-5.152, -13.833, 21.246], [-5.152, -16.934, 21.246], [-5.152, -20.034, 21.246], [-5.152, -23.135, 21.246], [-5.152, -8.407, 24.18], [-5.152, -11.508, 24.18], [-5.152, -14.608, 24.18], [-5.152, -17.709, 24.18], [-5.152, -20.809, 24.18], [-8.135, -9.182, 24.18], [-8.135, -12.283, 24.18], [-8.135, -15.383, 24.18], [-8.135, -18.484, 24.18], [-8.135, -21.584, 24.18]]}, "work_of_adhesion_is_capped": "The calculated work to part is larger than the metal's own work of cohesion, so the work of adhesion is the latter. The work to part is the interface's, and a margin of under about 0.1 J/m² doesn't settle which would break first.", "run_times": ["search of a film's placings with PET-MAD (148 atoms): 113 s on 16 vCPUs (AMD EPYC).", "r²SCAN+rVV10 relaxation of a slab, 5 runs (40 to 148 atoms): 61 to 275 s each on 16 vCPUs (AMD EPYC, Intel Xeon)."]}